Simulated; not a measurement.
{"formula": "V4Pt5Au", "space_group": "P4/mmm", "property": "relaxed structure and formation energy", "method": {"name": "r²SCAN", "program": "dft", "known_error": "On magnetic metals in our tests, it missed measured formation enthalpies by 0.08 eV per atom and volumes by 2% on average. Its competing phases and elements may have used any of our builds. Put on one zero, their energies agreed within 0.13 meV per atom in nine of ten, but about one magnetic run in fifty ended in another state."}, "notes": ["A learned potential took the relaxation's first steps, and DFT finished it. No distortion of lower symmetry was looked for, except any that an order of spins or orbitals brings, so the crystal may be unstable against one.", "The values with spin–orbit coupling rest on a further run, with no atom moved and the spins started along c. All the others leave it out.", "The hull is built from a list of measured and predicted phases of these elements, in the same method. Most of those were relaxed by a learned potential and then loosely by DFT, which in a few left the potential's cell as it was.", "In our tests the cohesive energies of 22 transition metals missed by 0.4 eV per atom on average, and a compound carries its elements' errors in proportion.", "The states at the Fermi level are averaged over about 0.1 eV.", "A label such as V1 counts that element's sites, in the structure's order.", "The formation energy is relative to bcc V, fcc Pt and fcc Au.", "Our list of phases has no other structure of this formula, so none was compared."], "caution": "Some of these results are doubtful; see the notes after them.", "values": {"formation_energy_eV_per_atom": -0.543, "energy_above_hull_meV_per_atom": 49, "cohesive_energy_eV_per_atom": 5.59, "band_gap_eV": 0.0, "states_at_fermi_level_per_eV_per_atom": 0.62, "unenhanced_sommerfeld_coefficient_mJ_per_K2_per_mol_of_atoms": 1.47, "density_g_per_cm3": 15.58, "volume_Å3_per_atom": 14.66, "magnetic_order": "antiferromagnetic", "kind_of_order_is_decided_in_this_method": true, "net_moment_μB_per_formula_unit": 0.0, "formation_energy_with_spin_orbit_eV_per_atom": -0.534, "band_gap_with_spin_orbit_eV": 0.0, "states_at_fermi_level_with_spin_orbit_per_eV_per_atom": 0.62, "dimensions_of_bonding": 3, "is_polar": false, "nearest_neighbours_Å": {"V–Pt": 2.64, "Au–Au": 2.73, "Pt–Pt": 2.73}, "neighbours": {"V1": "8 Pt at 2.73 Å and 4 V at 2.73 Å [cuboctahedron]", "V2": "8 Pt (4 at 2.64 and 4 at 2.73 Å) and 4 V at 2.73 Å [cuboctahedron]", "Pt1": "4 Pt at 2.73 Å and 8 V at 2.73 Å [cuboctahedron]", "Pt2": "8 V at 2.73 Å and 4 Pt at 2.73 Å [cuboctahedron]", "Pt3": "4 V at 2.64 Å, 4 Pt at 2.73 Å and 4 Au at 2.97 Å [cuboctahedron]", "Au": "4 Au at 2.73 Å and 8 Pt at 2.97 Å [cuboctahedron]"}, "lowest_mixture_of_other_formulas": [{"formula": "VPt", "space_group": "Pmma", "share_of_atoms": 0.6, "formation_energy_eV_per_atom": -0.678, "structure_is_from": "the Materials Project"}, {"formula": "VPt2", "space_group": "Immm", "share_of_atoms": 0.3, "formation_energy_eV_per_atom": -0.615, "structure_is_from": "the Materials Project"}, {"formula": "Au", "share_of_atoms": 0.1}], "energy_above_that_mixture_meV_per_atom": 49}, "structure": {"cell": {"a": 2.728, "c": 19.7}, "sites": [["V", "2g", 0, 0, 0.098], ["V", "2g", 0, 0, 0.2937], ["Pt", "1c", 0.5, 0.5, 0], ["Pt", "2h", 0.5, 0.5, 0.1958], ["Pt", "2h", 0.5, 0.5, 0.3852], ["Au", "1b", 0, 0, 0.5]], "relaxed_in": "r²SCAN", "before_relaxation": {"source": "a calculated one from the Alexandria database", "space_group": "P4/mmm", "cell": {"a": 2.742, "c": 19.749}, "sites": [["V", "2g", 0, 0, 0.098], ["V", "2g", 0, 0, 0.2941], ["Pt", "1c", 0.5, 0.5, 0], ["Pt", "2h", 0.5, 0.5, 0.1952], ["Pt", "2h", 0.5, 0.5, 0.3846], ["Au", "1b", 0, 0, 0.5]]}}, "notes_on_the_results": {"notes": ["Only some starts reach its moments, and DFT often gives such a metal moments that the real one lacks, so this one's may not be real."]}, "run_times": {"relaxation_and_ground_state": ["The learned potential PET-OMat, first guess at the structure, which DFT may not use (10 atoms): 11 s on 4 vCPUs (AMD EPYC).", "r²SCAN single point, 12 runs (10 atoms): from 10 s (288 k-points, light settings) to 48 s (288 k-points, spin-polarised, light settings) on 4 vCPUs (AMD EPYC), summing to 3.4 min.", "r²SCAN single point, 13 runs (spin-polarised): from 14 s (20 atoms, 144 k-points, light settings) to 73 s (40 atoms, 98 k-points, light settings) on 16 vCPUs (AMD EPYC), summing to 6.1 min.", "r²SCAN relaxation, 2 runs (10 atoms, 256 k-points, 5 steps): 20 to 23 s each on 4 vCPUs (AMD EPYC).", "r²SCAN relaxation, 9 runs: from 10 s (10 atoms, 676 k-points, 3 steps) to 52 s (20 atoms, 324 k-points, spin-polarised, 3 steps) on 16 vCPUs (AMD EPYC), summing to 5.7 min.", "r²SCAN single point with band energies (20 atoms, 324 k-points, bands at 101 k-points, spin-polarised): 64 s on 16 vCPUs (AMD EPYC).", "r²SCAN single point with density of states (20 atoms, 81 k-points, 648-point k-mesh for the density of states, spin-polarised): 28 s on 16 vCPUs (AMD EPYC).", "r²SCAN+SOC single point with density of states (20 atoms, 81 k-points, 648-point k-mesh for the density of states): 99 s on 16 vCPUs (AMD EPYC).", "Together these used 4.3 vCPU-hours."]}}